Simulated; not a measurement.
{"fragment": "CH3N(C)CH3", "formula": "C3H6N", "face": "RhAl(110)", "about": "Part of a network of reactions for the thermal atomic layer deposition of RhAl on itself. The slab was cut from the crystal at rev-vdW-DF2's lattice (a = 2.990 Å), and is 6.4 Å thick, with its lowest 50% of atoms held and Al and Rh outermost. In rev-vdW-DF2 it had the lowest surface energy of 8 endings of 5 low-index faces that aren't polar, each in its smallest cell, at chemical potentials midway between those of the film's equilibria with its two neighbouring solids. In rev-vdW-DF2's tests of this slab with Cl, CO and an adatom, a finer k-mesh than the energies' moved an energy of adsorption by up to 0.04 eV (2.3%), a wider cell (where the site was the same) by 0.009 eV (0.5%), and more held layers by 0.06 eV (3.7%), where the percentages are of those energies' mean size.", "method": "Plane-wave PAW DFT. rev-vdW-DF2 made the structures and vibrations, from starts that learned potentials proposed, and r²SCAN+rVV10, optB88-vdW and RPBE are single points on those structures. optB88-vdW is close kin to rev-vdW-DF2, so their agreement shows little, and RPBE has no dispersion, so it binds large fragments too weakly. A star marks what is adsorbed. Each fragment is alone in its cell on a clean face, where a film that grows is crowded and rough. Energies are electronic, with no zero-point energy unless they say so. The slab is Al32Rh32, with its lowest 32 atoms held, in a cell of 1.01 nm² by 25 Å, with a dipole correction. Its k-mesh is 2×2 shifted for structures and 3×3 for energies, which are extrapolated from a Gaussian smearing of 0.2 eV. Each energy had a search for lower electronic states. rev-vdW-DF2's also tested for a magnet, and the other methods have spin only where it found one. Free molecules and solids were relaxed in rev-vdW-DF2 too, in cells and meshes of their own, and each method has one cutoff for them and the slab. Atoms count as bonded within 1.22 times the sum of their covalent radii plus 0.1 Å, and hollows of different stacking aren't told apart. Wavenumbers are with the slab held still, so by the reduced mass the stretch of a bond to one of its atoms is too low, by up to about half where that atom is much the lighter.", "search": "The learned potential PET-MAD relaxed 112 starts, which were made by docking it at random sites. It then tried 64 changes to the lowest. Another learned potential relaxed 144 more starts. DFT relaxed 4 of the proposed structures.", "known_errors": ["Against 9 binding energies of H, O and small molecules on Ru, Rh and Ir, derived from measurements, the mean absolute error was 0.33 eV (29% of the mean size) in rev-vdW-DF2, 0.49 (43%) in r²SCAN+rVV10, 0.33 (29%) in optB88-vdW and 0.29 (25%) in RPBE. In rev-vdW-DF2, all of them were too strong. RPBE's error is mostly that of NH₃ and two alkanes, which it binds too weakly or not at all. In rev-vdW-DF2, 7 differences between them of over 0.2 eV (0.61 on average) were 25% off, and 100% had the right sign. So rev-vdW-DF2 missed our pass mark (0.2 eV and 25%, with differences under 50% off and 85% right in sign). Trends between faces are barely tested. No measured case had a halogen, a precursor or a large ligand, or was on Mo or a compound.", "A random 75 early fragments were searched again, about three times as hard and from another seed. In rev-vdW-DF2 that found a state over 0.1 eV lower (3% of a mean formation energy) in 6 of them, by at most 0.8 eV. The larger ones among them had had about 50 to 65 starts on PET-MAD, where later ones have 112."], "formation_energy_eV": {"reaction": "3 CH4(g) + NH3(g) → CH3N(C)CH3* + 4.5 H2(g)", "rev-vdW-DF2": 2.77, "r²SCAN+rVV10": 3.13, "optB88-vdW": 2.79, "RPBE": 3.95, "range": "1.18 eV, 37% of their mean size (0.36 eV without RPBE)", "signs": "agree"}, "in_rev-vdW-DF2": {"bonded": "C to 2 Rh", "bonds_to_the_slab_Å": {"C1–Rh(s)": [2.0, 2.0]}, "own_bonds_Å": {"C1–N2": 1.32, "N2–C3": 1.47, "N2–C7": 1.47}, "bader_charge_e": -0.17, "bader_charges_e": {"C1": 0.14, "N2": -1.14, "C3": 0.31, "C7": 0.31}, "work_function_eV": {"clean": 5.05, "with_it": 3.92}, "d_band_centre_of_the_bonded_atoms_when_clean_eV": -1.61, "largest_move_of_a_slab_atom_Å": 0.16, "wavenumbers_cm-1": "34 91 94 103 127 227 244 265 384 455 636 857 1013 1060 1124 1129 1170 1374 1378 1424 1426 1427 1441 1519 2926 2930 2990 2992 3045 3047", "structure_Å": "C1 0.00 0.00 1.38; N2 0.01 -0.01 2.70; C3 -0.69 -1.03 3.49; H4 -1.19 -1.71 2.80; H5 0.04 -1.58 4.10; H6 -1.42 -0.54 4.15; C7 0.74 0.99 3.49; H8 0.04 1.52 4.15; H9 1.22 1.70 2.80; H10 1.51 0.49 4.10; Rh(s) -0.81 -1.12 -0.07; Rh(s) 0.79 1.14 -0.07"}, "run_times": ["a search for a fragment's poses with the learned potential PET-MAD (74 atoms): 372 s on 16 vCPUs (AMD EPYC).", "relaxations with a learned potential, and not DFT (74 atoms): 29 s on one shared H100.", "rev-vdW-DF2 relaxation of a slab, 5 runs (64 to 74 atoms): 21 to 256 s each on 16 vCPUs (AMD EPYC, Intel Xeon).", "rev-vdW-DF2 single point on a slab, with a search for lower electronic states, 3 runs (64 to 74 atoms): 12 to 163 s each on 16 vCPUs (AMD EPYC).", "r²SCAN+rVV10 single point on a slab, with a search for lower electronic states, 2 runs (64 to 74 atoms): 72 to 140 s each on 16 vCPUs (AMD EPYC, Intel Xeon).", "optB88-vdW single point on a slab, with a search for lower electronic states, 2 runs (64 to 74 atoms): 21 to 88 s each on 16 vCPUs (AMD EPYC, Intel Xeon).", "RPBE single point on a slab, with a search for lower electronic states, 2 runs (64 to 74 atoms): 18 to 28 s each on 16 vCPUs (AMD EPYC, Intel Xeon).", "rev-vdW-DF2 force constants of an adsorbate by finite differences in the DFT code, 2 runs (74 atoms): 265 to 501 s each on 16 vCPUs (AMD EPYC, Intel Xeon)."]}